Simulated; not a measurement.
{"subject": "A step of wet etching: the Si–H bond of Si(GeH₃)₂(SiH₃)–H, attacked in water by peracetic acid, as an oxidant, with 3 further water molecules", "context": "The cluster is a free molecule that stands for one site of SiGe, with no lattice to hold it. The etchant is met in mixtures of HF, H₂O₂ and acetic acid. Clusters and etchants are crossed systematically, so this needn't be a workable etch, and one step's rate isn't a film's etch rate.", "cluster_smiles": "[SiH3][Si:1]([GeH3])([GeH3])[H:2]", "etchant_smiles": "[OH:3][O:4]C(C)=O", "numbered_atoms": "1 is the centre, 2 leaves it, and 3 or an atom like it attacks, and parts from 4. Protons on N, O, S and halogens are free to move, so the names are of the starting forms.", "total_charge": 0, "method": {"search": "A learned potential (OrbMol-v2), with a correction for the solvent that we fitted to DFT, searched at random for the complexes, intermediates and saddles, with protons passing directly or by way of the other molecules. It kept only paths on which the named etchant breaks the named bond, though a water may bind the centre too, and which leave the cluster's other bonds whole. So an attack by another of the molecules, on another bond or on a capping group may be faster. Most of that search ran on a quicker network that we taught to copy the potential, which then refined the lowest. A further search sought only a 1,2-shift, in which the oxidant's O binds one end of the bond, and the other end moves on to it as the oxidant splits. All structures are closed shells, so no path by way of radicals, or of the solid's own electrons and holes, was searched.", "structures_and_vibrations": "B3LYP-D4 in PySCF, in a C-PCM continuum of water with SMD's radii (but at least 2 Å for metals), then converged the lowest candidates, followed each saddle downhill to both its ends by relaxations in short steps, and gave the vibrations, by differences of its forces. Its basis is def2-SVP on H to F, and def2-TZVP on heavier atoms without the main groups' f functions, with diffuse functions on N, chalcogens and halogens. Every structure, vibration and energy here is from DFT or beyond. ", "energies": "Final energies are single points by PySCF, in the def2-TZVPD basis with density fitting, in SMD's continuum of water at 25 °C, with SMD18's radii for Br and I and at least 2 Å for each metal. Elements past Kr have def2's scalar-relativistic core potentials, and there is no other relativity, no spin–orbit coupling and no counterpoise correction. The second continuum is C-PCM, with 1.2 times the van der Waals radii (1.32 Å for H, and at least 2.4 Å for metals) and no surface tensions. The values in a vacuum are on the same structures. There most ions with two or more negative charges don't bind their last electrons, which only the basis holds in. CCSD(T) is a composite estimate of its basis limit in a vacuum, with ωB97M-V's solvation energy added: Hartree–Fock in quadruple zeta, MP2's correlation extrapolated from triple and quadruple zeta (both by PySCF), and Psi4's DLPNO-CCSD(T) less its local MP2 in triple zeta, with its normal cut-offs, but for a tight one on pairs and looser ones on triples. The bases are jun-cc-pV(n+d)Z for H, B to F and Al to Cl, cc-pwCVnZ for the d block, and aug-cc-pwCVnZ less its highest diffuse shell for the heavier p block, with core potentials from Cu on. The d block's outer cores and the heavier p block's d shells are correlated, and other cores are frozen. On 14 small reactions of ours, the local approximation was 0.014 eV (0.6% of their mean size) from canonical CCSD(T) on average, and at most 0.04 eV (3%), and bound every complex a little too weakly.", "charges_and_bond_orders": "Charges, Wiberg's bond orders (both in intrinsic atomic orbitals) and frontier levels are ωB97M-V's in SMD. Atoms are numbered by their lines in that point's own structure, and angles are in degrees.", "free_energies": "A free energy adds to each method's energy the zero-point and thermal terms of a rigid rotor and harmonic oscillator, with Grimme's free-rotor entropy for soft modes, at 1 mol/L. Each state is the lowest arrangement that was found for it, with no symmetry number or entropy of conformers, so values are for one bond. Changes of conformer and of hydrogen bonds, the moves of protons away from an intermediate's centre or within the reactants' and products' complexes, and a metal's uptake of water are all taken to be fast.", "barriers_and_rates": "The barrier is the largest rise in free energy along the path, from the separate reactants, their complex, or any intermediate that is reached before that rise's top. B3LYP-D4, with estimated thermal terms, judges which minima off the path are so reached. But where such a minimum seemed deep enough to raise the barrier, and its way in lay within about 30 kJ/mol of that top, ωB97M-V at 25 °C settles it for all methods. Every method's barrier is along the path that is lowest by ωB97M-V, which needn't be its own lowest. Rates are Eyring's, with no tunnelling or recrossing. The continuum is that of pure water at 25 °C at every temperature, which is a rough stand-in for a hot or concentrated bath, and its own entropy is counted in the energy. Bringing molecules together costs a gas's entropy here, so a barrier from the separate reactants probably grows too fast with temperature, by roughly 15 kJ/mol in 100 K, and these rates give no reliable activation energy."}, "known_errors": "These calculations missed their check against measurements, in every method. On 31 measured rates of molecules in water, ωB97M-V's barriers are 13 kJ/mol (17%) off on average, which is over a hundredfold in rate. It orders 49 of 53 clearly different pairs of molecules' rates rightly, but its differences are about as far off as the measured ones are large. Against 19 etch rates of Si, Ge and their compounds, each taken as one site's barrier, it's 27 kJ/mol (30%) off, and orders only 16 of 21 clear pairs rightly, so it doesn't predict selectivities. Its 22 activation energies are 30 kJ/mol (51%) too low on average. No molecule tested an oxidation, fluoride's attack on Si, or any bond of Si or Ge but Si–O, and nothing tested HfO₂, ZrO₂, a low-k film or any III–V compound but AlN. For Si–Si and Si–H bonds, ωB97M-V's barriers are 4 kJ/mol (5%) off on average against five etch rates of silicon, in baths with no oxidant. In our oxidations by peroxides, ωB97M-V is on average 14 kJ/mol (about 12% of the barrier) above CCSD(T) at 100 highest saddles whose O–O is over 1.7 Å, by up to 49, but on average level with it at 292 shorter ones. So a barrier with a long O–O is probably too high, and its choice between two mechanisms with unlike O–O lengths is unreliable. The products' complex is the lowest oxidised form that was found, which may lie further steps beyond the last saddle. In our own tests, three new searches in place of the one, with an earlier and less thorough way of following them up, moved 102 barriers by 4 kJ/mol (6%) on average, 13 of them by over 10, and by at most 26. Converging and vibrating the structures again in a triple-zeta basis on every atom moved 21 smaller cases' barriers by 1.2 kJ/mol (1.4%) on average, and by at most 4. The forces leave out the grid's response. Adding it, on a finer grid, moved 34 structures' free energies by 0.3 kJ/mol on average (0.4% of a typical barrier), and by at most 3.", "separate_reactants": {"about": "The zero of every level is the cluster alone at 1 mol/L, and the etchant together with its waters at 1 mol/L, each in the continuum.", "cluster": {"centre": "Si2", "centre's_charge": 0.09, "centre's_neighbours": [{"atoms": "Si2–H8", "group": "H, which leaves", "length_ang": 1.49, "bond_order": 0.96, "charge": -0.1}, {"atoms": "Si2–Si1", "group": "SiH₃", "length_ang": 2.343, "bond_order": 1.0, "charge": 0.41, "angle_from_the_leaving_atom": 109}, {"atoms": "Si2–Ge3", "group": "GeH₃", "length_ang": 2.392, "bond_order": 0.99, "charge": 0.25, "angle_from_the_leaving_atom": 109}, {"atoms": "Si2–Ge4", "group": "GeH₃", "length_ang": 2.392, "bond_order": 0.99, "charge": 0.25, "angle_from_the_leaving_atom": 109}], "highest_filled_eV": -9.526, "lowest_empty_eV": 1.182}, "etchant_with_its_waters": {"molecules": "C₂H₄O₃ + 3 H₂O", "highest_filled_eV": -11.032}}, "mechanism": "oxidation in one step", "lowest_path_found": [{"point": "the reactants' complex", "molecules": "C₂H₄O₃ + Ge₂Si₂H₁₀ + 3 H₂O", "free_energy_at_25_C_kJ_per_mol": {"ωB97M-V": 22.0, "PBE0-D3(BJ)": 20.0, "r²SCAN-D4": 23.8, "LC-ωPBE-D3(BJ)": 19.3, "ωB97M-V in C-PCM": 37.7}, "energy_without_thermal_terms_by_ωB97M-V_kJ_per_mol": -32.9, "centre": "Si2", "centre's_charge": 0.08, "centre's_neighbours": [{"atoms": "Si2–H5", "group": "H, which leaves", "length_ang": 1.485, "bond_order": 0.95, "charge": -0.1}, {"atoms": "Si2–Si1", "group": "SiH₃", "length_ang": 2.344, "bond_order": 1.0, "charge": 0.41, "angle_from_the_leaving_atom": 109}, {"atoms": "Si2–Ge3", "group": "GeH₃", "length_ang": 2.391, "bond_order": 0.99, "charge": 0.25, "angle_from_the_leaving_atom": 109}, {"atoms": "Si2–Ge4", "group": "GeH₃", "length_ang": 2.391, "bond_order": 0.99, "charge": 0.25, "angle_from_the_leaving_atom": 109}]}, {"point": "saddle 1", "what": "Between the two ends of its descents, Si2–O6 forms, H5–O6 forms, Si2–H5 breaks, O6–O7 breaks and H23 moves from O6 to O11.", "unstable_mode_per_cm": "793i", "that_mode_mostly_changes": ["H5–O6", "Si2–H5"], "free_energy_at_25_C_kJ_per_mol": {"ωB97M-V": 140.0, "PBE0-D3(BJ)": 108.3, "r²SCAN-D4": 73.8, "LC-ωPBE-D3(BJ)": 159.1, "ωB97M-V in C-PCM": 157.2}, "energy_without_thermal_terms_by_ωB97M-V_kJ_per_mol": 91.5, "centre": "Si2", "centre's_charge": 0.13, "centre's_neighbours": [{"atoms": "Si2–H5", "group": "H, which leaves", "length_ang": 1.593, "bond_order": 0.63, "charge": 0.01}, {"atoms": "Si2–Si1", "group": "SiH₃", "length_ang": 2.345, "bond_order": 0.99, "charge": 0.43, "angle_from_the_leaving_atom": 103}, {"atoms": "Si2–Ge3", "group": "GeH₃", "length_ang": 2.391, "bond_order": 0.99, "charge": 0.26, "angle_from_the_leaving_atom": 108}, {"atoms": "Si2–Ge4", "group": "GeH₃", "length_ang": 2.396, "bond_order": 0.98, "charge": 0.26, "angle_from_the_leaving_atom": 105}, {"atoms": "Si2–O6", "group": "OH(O)", "length_ang": 2.902, "bond_order": 0.12, "charge": -0.44, "hydrogen_bonds_accepted": 0, "angle_from_the_leaving_atom": 10}], "other_changing_bonds": [{"atoms": "H5–O6", "length_ang": 1.367, "bond_order": 0.29}, {"atoms": "O6–O7", "length_ang": 1.765, "bond_order": 0.59}, {"atoms": "O6–H23", "length_ang": 1.021, "bond_order": 0.67}]}, {"point": "the products' complex", "molecules": "Ge₂Si₂H₁₀O + C₂H₄O₂ + 3 H₂O", "free_energy_at_25_C_kJ_per_mol": {"ωB97M-V": -381.3, "PBE0-D3(BJ)": -378.4, "r²SCAN-D4": -374.4, "LC-ωPBE-D3(BJ)": -383.2, "ωB97M-V in C-PCM": -376.1}, "energy_without_thermal_terms_by_ωB97M-V_kJ_per_mol": -446.3, "centre": "Si2", "centre's_charge": 0.58, "centre's_neighbours": [{"atoms": "Si2–H5", "group": "H(O), which leaves", "length_ang": 4.309, "bond_order": 0, "charge": 0.39}, {"atoms": "Si2–Si1", "group": "SiH₃", "length_ang": 2.352, "bond_order": 0.96, "charge": 0.37}, {"atoms": "Si2–Ge3", "group": "GeH₃", "length_ang": 2.409, "bond_order": 0.94, "charge": 0.19}, {"atoms": "Si2–Ge4", "group": "GeH₃", "length_ang": 2.392, "bond_order": 0.97, "charge": 0.22}, {"atoms": "Si2–O6", "group": "OH", "length_ang": 1.674, "bond_order": 0.75, "charge": -0.89, "hydrogen_bonds_accepted": 1}]}], "barrier": {"at_25_C_kJ_per_mol": {"ωB97M-V": 140.0, "PBE0-D3(BJ)": 108.3, "r²SCAN-D4": 73.8, "LC-ωPBE-D3(BJ)": 159.1, "ωB97M-V in C-PCM": 157.2}, "range_over_the_methods_kJ_per_mol": 85.3, "that_range_as_percent_of_ωB97M-V's_barrier": 61, "by_ωB97M-V_it_runs": "from the separate reactants to saddle 1", "its_parts_by_ωB97M-V_kJ_per_mol": {"energy_in_a_vacuum": 111.9, "the_continuum": -20.4, "zero_point_energy": -3.9, "thermal_enthalpy": 2.3, "minus_T_times_entropy": 50.0}, "the_same_rise_by_the_structures'_B3LYP-D4_kJ_per_mol": 100.4}, "rates": [{"celsius": 25, "barrier_by_ωB97M-V_kJ_per_mol": 140.0, "log10_of_the_rate_per_second_with_1_mol_per_L_of_etchant": {"ωB97M-V": -11.7, "PBE0-D3(BJ)": -6.2, "r²SCAN-D4": -0.1, "LC-ωPBE-D3(BJ)": -15.1, "ωB97M-V in C-PCM": -14.7}, "log10_of_the_dilute_rate_constant_from_the_separate_reactants_by_ωB97M-V_L_per_mol_s": -11.7}, {"celsius": 80, "barrier_by_ωB97M-V_kJ_per_mol": 149.8, "log10_of_the_rate_per_second_with_1_mol_per_L_of_etchant": {"ωB97M-V": -9.3, "PBE0-D3(BJ)": -4.6, "r²SCAN-D4": 0.5, "LC-ωPBE-D3(BJ)": -12.1, "ωB97M-V in C-PCM": -11.8}}], "net_reaction": {"about": "That bond's reaction with the neutral reagent, between separate molecules in the continuum with no explicit water, each at 1 mol/L but for water, which is pure. The path's own products may differ from these, as by taking up water. Against eight measured equilibria, ωB97M-V's net reactions are 28 kJ/mol (109%) too favourable for the four in which HF replaces a borate's OH, and 6 (47%) off on average for the rest.", "smiles": "CC(=O)OO + [SiH3][SiH]([GeH3])[GeH3] >> CC(=O)O + O[Si]([SiH3])([GeH3])[GeH3]", "free_energy_at_25_C_kJ_per_mol": {"ωB97M-V": -398.4, "PBE0-D3(BJ)": -389.6, "r²SCAN-D4": -385.1, "LC-ωPBE-D3(BJ)": -399.8, "CCSD(T)": -406.7, "ωB97M-V in C-PCM": -394.2}, "energy_without_thermal_terms_by_ωB97M-V_kJ_per_mol": -405.6}, "other_saddles_or_held_points": {"about": "These are the structures' own B3LYP-D4 energies, with no thermal terms, above the reactants' complex. None is on the paths above.", "list": [{"between": ["the reactants' complex", "an adduct"], "is_a_saddle": true, "energy_kJ_per_mol": 71.1, "changing_bonds_ang": ["Si–O 2.12", "O–H 1.55", "O–H 1.31", "O–H 1.02", "O–H 1.13"]}, {"between": ["the products' complex", "an adduct"], "is_a_saddle": true, "energy_kJ_per_mol": 98.2, "changing_bonds_ang": ["Si–H 1.55", "H–O 1.77", "O–O 1.68", "O–H 1.54", "O–H 1.02"]}, {"between": ["the reactants' complex", "the products' complex"], "is_a_saddle": true, "energy_kJ_per_mol": 100.7, "changing_bonds_ang": ["Si–H 1.56", "Si–O 1.83", "H–O 1.77", "O–O 1.67", "O–H 1.54", "O–H 1.02"]}]}, "starts_in_the_search": 11499, "doubts": ["Some of these results are doubtful; see the notes after them."], "series": ["Si–H, with SiH₃ or GeH₃ on the centre, in which what changes is the number of GeH₃ groups on the centre", "Si(GeH₃)₂(SiH₃)–H with each etchant"], "structures_ang": {"the separate cluster": ["Si -1.937 -0.608 0.933", "Si -0.317 0.484 -0.358", "Ge 1.332 1.467 1.070", "Ge 0.727 -1.076 -1.842", "H -2.601 0.336 1.872", "H -1.293 -1.685 1.732", "H -2.983 -1.226 0.074", "H -0.971 1.559 -1.157", "H 0.694 2.475 2.049", "H 2.033 0.369 1.898", "H 2.407 2.207 0.246", "H 1.813 -0.384 -2.692", "H 1.397 -2.203 -1.029", "H -0.302 -1.716 -2.797"], "the reactants' complex": ["Si -3.040 -0.655 -1.180", "Si -1.330 -0.452 0.409", "Ge -1.560 1.612 1.594", "Ge -1.429 -2.291 1.934", "H -0.020 -0.479 -0.289", "O 2.879 0.290 -1.700", "O 1.680 0.695 -2.367", "C 1.059 1.728 -1.760", "C -0.133 2.167 -2.553", "O 1.443 2.229 -0.722", "O 2.295 -2.134 -0.925", "O 2.350 1.048 1.668", "O 2.458 -1.682 1.729", "H -3.046 0.499 -2.118", "H -2.880 -1.902 -1.975", "H -4.360 -0.706 -0.497", "H -2.919 1.643 2.325", "H -0.451 1.778 2.655", "H -1.501 2.820 0.638", "H -0.326 -2.180 3.010", "H -2.793 -2.316 2.655", "H -1.246 -3.635 1.198", "H 2.638 -0.657 -1.418", "H 0.104 3.141 -3.011", "H -0.394 1.448 -3.339", "H -0.977 2.309 -1.864", "H 1.376 -2.333 -1.160", "H 2.297 -2.044 0.067", "H 1.625 1.351 2.238", "H 2.113 1.388 0.779", "H 2.392 -0.694 1.736", "H 1.694 -1.988 2.243"], "saddle 1": ["Si -1.331 3.416 1.184", "Si 0.397 1.876 0.810", "Ge 1.419 1.107 2.830", "Ge 1.988 2.606 -0.826", "H -0.363 0.647 0.139", "O -1.216 -0.418 0.062", "O -2.326 -1.769 -0.172", "C -2.181 -2.342 -1.333", "C -3.203 -3.436 -1.574", "O -1.329 -2.057 -2.176", "O 0.494 -2.046 1.195", "O 1.036 -0.685 -2.463", "O 2.605 -1.264 -0.303", "H -2.339 2.842 2.112", "H -1.996 3.769 -0.097", "H -0.762 4.649 1.789", "H 2.643 0.229 2.510", "H 1.881 2.331 3.646", "H 0.414 0.296 3.669", "H 3.251 1.727 -0.771", "H 1.373 2.526 -2.237", "H 2.375 4.068 -0.527", "H -0.566 -1.029 0.560", "H -3.837 -3.124 -2.419", "H -2.667 -4.352 -1.864", "H -3.830 -3.627 -0.695", "H 1.338 -1.783 0.741", "H 0.644 -1.892 2.140", "H 0.157 -1.091 -2.277", "H 0.856 0.259 -2.586", "H 2.077 -0.990 -1.097", "H 2.998 -0.443 0.032"], "the products' complex": ["Si 1.387 -3.507 2.020", "Si 1.123 -1.513 0.803", "Ge -0.190 0.018 2.120", "Ge 3.259 -0.550 0.319", "H -0.649 0.164 -2.748", "O 0.390 -1.816 -0.671", "O -1.848 2.465 -0.966", "C -0.758 2.793 -0.494", "C -0.605 3.883 0.526", "O 0.377 2.211 -0.821", "O 0.298 0.235 -2.502", "O -2.474 0.252 -2.425", "O -2.261 -1.925 -0.765", "H 2.225 -4.495 1.287", "H 0.067 -4.136 2.297", "H 2.043 -3.211 3.323", "H 0.638 1.244 2.560", "H -1.407 0.522 1.318", "H -0.721 -0.665 3.400", "H 4.122 -1.498 -0.542", "H 3.114 0.787 -0.437", "H 4.014 -0.279 1.637", "H -0.603 -1.943 -0.682", "H 0.215 4.559 0.242", "H -0.332 3.419 1.488", "H -1.542 4.440 0.641", "H 0.275 1.449 -1.496", "H 0.436 -0.538 -1.904", "H -2.315 1.087 -1.919", "H -3.208 0.434 -3.030", "H -2.631 -2.710 -1.196", "H -2.442 -1.175 -1.383"]}, "notes_on_the_results": {"doubts": ["The structures' own method gives a barrier 40 kJ/mol lower, so ωB97M-V's own saddle may lie elsewhere."]}, "run_times": ["search by a learned potential (OrbMol-v2) plus a model of solvation, 2 runs (32 atoms): 434 to 1,244 s each on 32 vCPUs (AMD EPYC, Intel Xeon).", "convergence of saddles, with the descents to their ends, by B3LYP-D4 in C-PCM water, in PySCF, 4 runs (32 atoms): 1,294 to 1,527 s each on 16 vCPUs (AMD EPYC).", "relaxation of the lowest candidates by B3LYP-D4 in C-PCM water, in PySCF, 2 runs (32 atoms): 653 to 848 s each on 16 vCPUs (AMD EPYC, Intel Xeon).", "vibrations by B3LYP-D4 in C-PCM water, in PySCF, 4 runs (32 atoms): 1,158 to 1,435 s each on 32 vCPUs (AMD EPYC, Intel Xeon).", "def2-TZVPD single points in PySCF, in four functionals in SMD water, and in ωB97M-V also in C-PCM and a vacuum, 5 runs (32 atoms): 839 to 1,540 s each on 8 vCPUs (AMD EPYC, Intel Xeon).", "search by a learned potential (OrbMol-v2) plus a model of solvation, 4 runs (14 to 18 atoms): 23 to 634 s each on 16 vCPUs (AMD EPYC).", "relaxation of the lowest candidates by B3LYP-D4 in C-PCM water, in PySCF, 4 runs (8 to 18 atoms): 26 to 246 s each on 4 vCPUs (AMD EPYC).", "vibrations by B3LYP-D4 in C-PCM water, in PySCF, 3 runs (14 to 18 atoms): 179 to 214 s each on 16 vCPUs (AMD EPYC).", "search by a learned potential (OrbMol-v2) plus a model of solvation, 2 runs (8 to 9 atoms): 22 to 279 s each on 4 vCPUs (AMD EPYC).", "vibrations by B3LYP-D4 in C-PCM water, in PySCF, 2 runs (8 to 9 atoms): 50 to 58 s each on 4 vCPUs (AMD EPYC).", "relaxation of the lowest candidates by B3LYP-D4 in C-PCM water, in PySCF (15 atoms): 229 s on 8 vCPUs (AMD EPYC).", "def2-TZVPD single points in PySCF, in four functionals in SMD water, and in ωB97M-V also in C-PCM and a vacuum, 5 runs (8 to 18 atoms): 44 to 325 s each on 4 vCPUs (AMD EPYC)."]}